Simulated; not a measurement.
{"material": "amorphous In₆₆Ga₂₂Si₁₂ oxide", "family": "amorphous oxide semiconductors", "design": {"base": "In", "second": "Si", "second_percent": 12, "third": "Ga", "third_percent": 22, "fourth": null, "fourth_percent": 0}, "nominal_atomic_percent": {"Ga": 8.59, "In": 25.78, "O": 60.94, "Si": 4.69}, "method": "One cell of this glass, which learned potentials quenched from the melt and DFT then relaxed. One cell's values scatter about the glass's. Springs kept the hot anions from pairing. So fast a quench leaves more disorder than a real glass has, and the composition may really crystallise or unmix. VASP then calculated the cells in r²SCAN+rVV10 at one k-point, without spin. A cell counts as relaxed if no force is over 0.15 eV/Å. A learned potential proposes how the ions follow a strain or a field, and directions in which it slides are pinned. That can leave one cell's modulus a fifth too high. The moduli are Voigt's averages, an upper bound. Neighbours are counted within 1.32 times the cation's usual distance to its three nearest anions, and their means are over the cations. The mean bond length averages each kind of bond's median. The formation energy is from the elements' crystals and molecules, whose runs had their own cutoff and k-meshes, with no correction. The electrons' responses are plain r²SCAN's. The spectrum is of independent electrons on a finer mesh, with the empty bands raised by HSE06's shift. Tauc's line is fitted where α is 30,000 to 200,000 per cm, and no gap is given where it ends well below the cells' lowest transitions. The index is at 633 nm, from ε∞ in a finite field, with that spectrum's dispersion.", "check_against_measurements": {"summary": "Against measurements on dense films and bulk glasses of oxides and oxynitrides, this method's mean error, and its root-mean-square error in a change, were: density 1% low and 5% (45 cases); Young's modulus 18% low and 21% (29 cases); index 1% high and 3% (34 cases); dielectric constant κ 3% low and 37% (76 cases); Tauc gap 13% low and 23% (31 cases, and 1 with no value). Over amorphous materials of all sorts, they were 1% high and 2% for 50 bond lengths, and 1% high and 13% for 53 coordination numbers. No formation energy or thermal conductivity was compared.", "properties": {"density": {"bar": "met", "least_change_taken_as_resolved": "12%"}, "Young's modulus": {"bar": "missed, with an error in a change of 21% (23% among films), against a bar of 11% and 64% for predicting no change", "least_change_taken_as_resolved": "26%"}, "refractive index": {"bar": "missed, with an error in a change of 4.1% among films, against a bar of 3.5% and 19% for predicting no change", "least_change_taken_as_resolved": "7%"}, "dielectric constant κ": {"bar": "missed, with an error in a change of 37% (45% among films), against a bar of 15% and 90% for predicting no change", "least_change_taken_as_resolved": "57%"}, "mean bond length": {"bar": "missed, with an error in a change of 2.7% among films, against a bar of 2% and 22% for predicting no change", "least_change_taken_as_resolved": "4%"}, "mean coordination number": {"bar": "missed, with an error in a change of 13% (15% among films), against a bar of 10% and 69% for predicting no change", "least_change_taken_as_resolved": "17%"}}}, "atoms_in_the_cell": {"Ga": 8, "In": 26, "O": 61, "Si": 5}, "density_g_per_cm3": 6.031, "youngs_modulus_gpa": 116.699, "mean_coordination": 5.231, "mean_bond_length_angstrom": 2.068, "formation_energy_ev_per_atom": -2.008, "bulk_modulus_gpa": 103.901, "shear_modulus_gpa": 44.446, "failures": [], "structure_from_the_learned_potential": {"cubic_cell_side_angstrom": 10.893, "positions_angstrom": {"Ga": [[3.772, 7.292, 10.303], [7.375, 5.882, 3.772], [9.083, 1.126, 6.564], [1.938, 5.851, 6.112], [8.912, 5.07, 9.665], [7.849, 5.624, 6.805], [1.404, 3.11, 2.328], [1.343, 2.253, 10.106]], "In": [[0.636, 8.317, 10.485], [6.656, 10.613, 0.208], [4.315, 5.48, 3.133], [9.564, 1.936, 0.737], [3.142, 3.06, 4.998], [2.784, 9.079, 7.503], [6.534, 3.064, 5.389], [4.613, 4.048, 10.553], [6.404, 10.39, 7.842], [9.207, 9.482, 1.634], [10.341, 5.902, 1.61], [3.602, 10.529, 10.567], [7.045, 3.715, 1.709], [10.533, 8.35, 6.832], [6.705, 6.914, 0.927], [1.146, 0.561, 4.904], [1.514, 5.195, 9.502], [4.653, 5.923, 7.325], [8.13, 1.088, 3.474], [7.312, 2.6, 8.962], [4.747, 8.663, 2.568], [4.289, 1.601, 2.365], [10.057, 3.843, 4.433], [4.936, 0.179, 5.156], [2.292, 8.332, 4.465], [4.011, 1.73, 8.029]], "O": [[6.059, 7.026, 3.219], [5.483, 5.186, 1.198], [4.902, 7.962, 0.647], [3.23, 3.546, 2.764], [10.801, 1.792, 6.576], [8.234, 5.742, 2.051], [6.069, 1.439, 3.811], [3.642, 8.859, 9.344], [4.337, 10.62, 7.154], [4.163, 9.379, 4.345], [2.594, 1.048, 9.42], [10.62, 0.213, 1.781], [2.565, 5.245, 7.725], [1.844, 9.761, 0.643], [7.396, 8.836, 0.945], [0.538, 4.316, 6.105], [0.445, 3.019, 0.732], [4.792, 10.6, 1.453], [8.596, 5.448, 5.071], [0.738, 2.36, 3.949], [4.812, 2.215, 6.105], [7.677, 6.488, 9.977], [7.299, 9.007, 9.033], [10.643, 1.134, 9.884], [1.438, 10.005, 3.31], [0.826, 7.12, 5.427], [2.298, 2.428, 6.836], [3.213, 1.127, 4.25], [1.408, 9.757, 6.035], [6.852, 10.027, 5.784], [9.815, 9.56, 10.289], [5.334, 3.151, 8.826], [0.574, 3.386, 8.678], [9.082, 7.01, 7.942], [0.968, 8.283, 8.411], [4.626, 5.923, 9.449], [6.628, 6.978, 7.51], [2.621, 3.672, 10.422], [7.944, 9.679, 3.411], [8.949, 8.307, 5.547], [3.178, 7.204, 2.931], [8.826, 2.918, 2.57], [10.575, 7.916, 1.475], [5.534, 2.479, 0.909], [9.298, 0.023, 5.062], [7.345, 1.408, 7.241], [6.182, 4.826, 6.38], [8.415, 4.306, 8.068], [9.6, 10.529, 7.765], [2.206, 1.215, 1.647], [3.381, 5.078, 5.106], [0.401, 4.718, 2.934], [8.548, 2.523, 5.204], [2.063, 6.771, 10.739], [5.42, 0.331, 9.558], [8.166, 0.725, 9.732], [10.473, 5.652, 10.39], [3.396, 7.415, 6.404], [8.075, 0.613, 1.438], [6.242, 4.331, 3.647], [8.226, 3.56, 10.677]], "Si": [[9.606, 10.866, 9.356], [7.67, 7.504, 8.652], [8.233, 9.598, 4.998], [0.806, 3.039, 7.11], [1.313, 10.73, 1.857]]}}, "structure_relaxed_by_dft": {"cubic_cell_side_angstrom": 10.866, "positions_angstrom": {"Ga": [[3.775, 7.275, 10.281], [7.358, 5.865, 3.774], [9.057, 1.111, 6.548], [1.937, 5.851, 6.099], [8.9, 5.05, 9.641], [7.856, 5.63, 6.788], [1.403, 3.11, 2.313], [1.34, 2.25, 10.085]], "In": [[0.62, 8.266, 10.464], [6.635, 10.601, 0.219], [4.302, 5.465, 3.122], [9.534, 1.939, 0.729], [3.107, 3.049, 4.988], [2.769, 9.061, 7.488], [6.52, 3.055, 5.386], [4.609, 4.042, 10.528], [6.37, 10.349, 7.82], [9.192, 9.455, 1.635], [10.322, 5.874, 1.618], [3.59, 10.504, 10.544], [7.033, 3.706, 1.709], [10.507, 8.337, 6.815], [6.7, 6.903, 0.935], [1.109, 0.547, 4.891], [1.517, 5.188, 9.488], [4.648, 5.906, 7.298], [8.117, 1.092, 3.471], [7.29, 2.591, 8.934], [4.748, 8.649, 2.571], [4.285, 1.605, 2.36], [10.036, 3.836, 4.417], [4.915, 0.182, 5.142], [2.288, 8.306, 4.453], [4.007, 1.732, 8.01]], "O": [[6.051, 7.024, 3.224], [5.471, 5.178, 1.197], [4.903, 7.962, 0.648], [3.231, 3.539, 2.745], [10.773, 1.781, 6.577], [8.22, 5.718, 2.047], [6.053, 1.432, 3.796], [3.645, 8.841, 9.315], [4.315, 10.591, 7.135], [4.156, 9.345, 4.352], [2.588, 1.042, 9.389], [10.589, 0.226, 1.789], [2.564, 5.23, 7.715], [1.827, 9.735, 0.626], [7.387, 8.823, 0.931], [0.534, 4.314, 6.089], [0.426, 3.035, 0.725], [4.775, 10.579, 1.46], [8.604, 5.427, 5.053], [0.736, 2.355, 3.946], [4.79, 2.222, 6.085], [7.653, 6.464, 9.954], [7.294, 8.998, 9.021], [10.628, 1.124, 9.854], [1.438, 9.975, 3.298], [0.802, 7.105, 5.406], [2.291, 2.435, 6.842], [3.186, 1.113, 4.238], [1.378, 9.732, 6.034], [6.842, 9.999, 5.771], [9.794, 9.53, 10.275], [5.324, 3.167, 8.79], [0.55, 3.401, 8.669], [9.053, 6.983, 7.912], [0.967, 8.23, 8.396], [4.627, 5.905, 9.421], [6.593, 6.988, 7.492], [2.618, 3.664, 10.416], [7.912, 9.656, 3.392], [8.927, 8.255, 5.515], [3.173, 7.19, 2.914], [8.827, 2.93, 2.575], [10.546, 7.886, 1.493], [5.536, 2.463, 0.892], [9.302, 10.865, 5.041], [7.311, 1.391, 7.217], [6.185, 4.84, 6.34], [8.404, 4.277, 8.038], [9.578, 10.479, 7.741], [2.202, 1.217, 1.624], [3.377, 5.067, 5.092], [0.432, 4.718, 2.942], [8.532, 2.502, 5.192], [2.071, 6.746, 10.742], [5.406, 0.348, 9.532], [8.152, 0.73, 9.705], [10.454, 5.675, 10.364], [3.383, 7.401, 6.381], [8.049, 0.63, 1.44], [6.224, 4.312, 3.638], [8.206, 3.55, 10.655]], "Si": [[9.587, 10.831, 9.333], [7.643, 7.488, 8.638], [8.214, 9.556, 4.975], [0.793, 3.042, 7.103], [1.31, 10.704, 1.846]]}}, "run_times": ["melt and quench on the learned potential PET-MAD-S 1.6 (with VASP's single points, to correct its pressure), 6 runs (97 to 102 atoms): 2,651 to 4,947 s each on 16 vCPUs (AMD EPYC).", "r²SCAN+rVV10 relaxation in VASP, 6 runs (97 to 102 atoms): 3,785 to 5,411 s each on 16 vCPUs (AMD EPYC, Intel Xeon).", "r²SCAN response to a field in VASP, 4 runs (97 to 100 atoms): 1,890 to 3,745 s each on 16 vCPUs (AMD EPYC).", "r²SCAN+rVV10 force constants in VASP, 4 runs (97 to 100 atoms): 1,225 to 2,110 s each on 16 vCPUs (AMD EPYC, Intel Xeon).", "r²SCAN+rVV10 elastic constants in VASP, 6 runs (97 to 102 atoms): 1,883 to 4,033 s each on 16 vCPUs (AMD EPYC, Intel Xeon).", "HSE06 levels in VASP, 4 runs (97 to 100 atoms): 275 to 349 s each on 16 vCPUs (AMD EPYC, Intel Xeon).", "r²SCAN optical spectrum in VASP, 4 runs (97 to 100 atoms): 1,632 to 2,303 s each on 16 vCPUs (AMD EPYC, Intel Xeon)."]}